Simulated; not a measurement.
{"formula": "Li3TaO4", "space_group": "P2/c", "property": "infrared spectrum", "method": {"name": "r²SCAN, from the harmonic vibrations at Γ and the Born charges", "program": "dft", "known_error": "In our tests of r²SCAN on 200 measured infrared and Raman lines of 41 crystals, half of the frequencies were within 1.6% and nine in ten within 7%, soft ones worst, but no intensity was compared with a measurement."}, "notes": ["By symmetry, the optical modes are 10Ag + 14Bg, seen in Raman spectra alone; and 9Au + 12Bu, seen in infrared spectra alone.", "Only a few kinds of bond are examined in naming a mode's motion, so it may also stretch others.", "The lines are at their harmonic, transverse frequencies. Stability away from Γ wasn't calculated. Intensities are areas, averaged over directions and for a mole of the formula as it's written. A relative one has the largest as 100, and is null where symmetry forbids the line. Brackets give the direction of the field that is absorbed. Only the main shares of the kinetic energy are given.", "The values leave out spin–orbit coupling.", "The remaining notes are on the crystal's structure and ground state.", "A crystal with this formula and space group has been made, but this one began from another, predicted structure, and needn't have the same arrangement of atoms.", "In a wide-gap oxide of Ti, V, Nb, Ta, Mo or W, the gap in r²SCAN is typically 0 to 15% below the measured edge of absorption, by our tests."], "caution": "Some of these results are doubtful; see the notes after them.", "values": {"infrared_active_lines": 21, "strongest_line_cm-1": 251, "its_intensity_km_per_mol": 1093, "total_intensity_km_per_mol": 6169, "highest_polar_longitudinal_frequency_cm-1": 830, "lines": [{"frequency_cm-1": 91, "symmetry": "Bg", "relative_intensity": null, "raman_active": true, "kinetic_energy": "Ta 90%"}, {"frequency_cm-1": 162, "symmetry": "Ag", "relative_intensity": null, "raman_active": true, "kinetic_energy": "Ta 89%"}, {"frequency_cm-1": 182, "symmetry": "Bu (⊥ b)", "relative_intensity": 5, "raman_active": false, "kinetic_energy": "Li 62%, O 30%"}, {"frequency_cm-1": 186, "symmetry": "Bg", "relative_intensity": null, "raman_active": true, "kinetic_energy": "Ta 80%"}, {"frequency_cm-1": 193, "symmetry": "Bu (⊥ b)", "relative_intensity": 7, "raman_active": false, "kinetic_energy": "Li 77%"}, {"frequency_cm-1": 225, "symmetry": "Au (∥ b)", "relative_intensity": 17, "raman_active": false, "kinetic_energy": "Li 90%"}, {"frequency_cm-1": 226, "symmetry": "Bg", "relative_intensity": null, "raman_active": true, "kinetic_energy": "O 71%, Li 26%"}, {"frequency_cm-1": 235, "symmetry": "Bu (⊥ b)", "relative_intensity": 35, "raman_active": false, "kinetic_energy": "O 80%"}, {"frequency_cm-1": 243, "symmetry": "Bg", "relative_intensity": null, "raman_active": true, "kinetic_energy": "Li 69%, O 24%"}, {"frequency_cm-1": 250, "symmetry": "Ag", "relative_intensity": null, "raman_active": true, "kinetic_energy": "Li 94%"}, {"frequency_cm-1": 251, "symmetry": "Bu (⊥ b)", "relative_intensity": 100, "raman_active": false, "kinetic_energy": "O 54%, Li 42%"}, {"frequency_cm-1": 263, "symmetry": "Bu (⊥ b)", "relative_intensity": 26, "raman_active": false, "kinetic_energy": "Li 57%, O 34%"}, {"frequency_cm-1": 277, "symmetry": "Bg", "relative_intensity": null, "raman_active": true, "kinetic_energy": "Li 90%"}, {"frequency_cm-1": 281, "symmetry": "Au (∥ b)", "relative_intensity": 89, "raman_active": false, "kinetic_energy": "O 62%, Li 27%"}, {"frequency_cm-1": 284, "symmetry": "Ag", "relative_intensity": null, "raman_active": true, "kinetic_energy": "O 91%"}, {"frequency_cm-1": 295, "symmetry": "Bg", "relative_intensity": null, "raman_active": true, "kinetic_energy": "O 90%"}, {"frequency_cm-1": 305, "symmetry": "Au (∥ b)", "relative_intensity": 9, "raman_active": false, "kinetic_energy": "O 96%"}, {"frequency_cm-1": 311, "symmetry": "Bu (⊥ b)", "relative_intensity": 22, "raman_active": false, "kinetic_energy": "O 59%, Li 39%"}, {"frequency_cm-1": 318, "symmetry": "Ag", "relative_intensity": null, "raman_active": true, "kinetic_energy": "O 84%, Li 16%"}, {"frequency_cm-1": 320, "symmetry": "Bg", "relative_intensity": null, "raman_active": true, "kinetic_energy": "Li 79%, O 21%"}, {"frequency_cm-1": 332, "symmetry": "Au (∥ b)", "relative_intensity": 7, "raman_active": false, "kinetic_energy": "Li 64%, O 36%"}, {"frequency_cm-1": 356, "symmetry": "Ag", "relative_intensity": null, "raman_active": true, "kinetic_energy": "Li 86%"}, {"frequency_cm-1": 361, "symmetry": "Bg", "relative_intensity": null, "raman_active": true, "kinetic_energy": "O 68%, Li 31%"}, {"frequency_cm-1": 364, "symmetry": "Bu (⊥ b)", "relative_intensity": 22, "raman_active": false, "kinetic_energy": "Li 84%"}, {"frequency_cm-1": 393, "symmetry": "Bu (⊥ b)", "relative_intensity": 2, "raman_active": false, "kinetic_energy": "Li 77%, O 22%"}, {"frequency_cm-1": 396, "symmetry": "Bg", "relative_intensity": null, "raman_active": true, "kinetic_energy": "Li 80%, O 20%"}, {"frequency_cm-1": 408, "symmetry": "Au (∥ b)", "relative_intensity": 1, "raman_active": false, "kinetic_energy": "Li 62%, O 33%"}, {"frequency_cm-1": 409, "symmetry": "Ag", "relative_intensity": null, "raman_active": true, "kinetic_energy": "O 59%, Li 40%"}, {"frequency_cm-1": 412, "symmetry": "Bu (⊥ b)", "relative_intensity": 56, "raman_active": false, "kinetic_energy": "Li 59%, O 37%"}, {"frequency_cm-1": 445, "symmetry": "Bg", "relative_intensity": null, "raman_active": true, "kinetic_energy": "Li 83%, O 15%"}, {"frequency_cm-1": 448, "symmetry": "Au (∥ b)", "relative_intensity": 3, "raman_active": false, "kinetic_energy": "O 93%"}, {"frequency_cm-1": 449, "symmetry": "Ag", "relative_intensity": null, "raman_active": true, "kinetic_energy": "O 57%, Li 40%"}, {"frequency_cm-1": 461, "symmetry": "Bg", "relative_intensity": null, "raman_active": true, "kinetic_energy": "Li 65%, O 31%"}, {"frequency_cm-1": 474, "symmetry": "Bu (⊥ b)", "relative_intensity": 24, "raman_active": false, "kinetic_energy": "O 63%, Li 37%"}, {"frequency_cm-1": 507, "symmetry": "Ag", "relative_intensity": null, "raman_active": true, "kinetic_energy": "O 94%", "motion": "stretches Ta–O"}, {"frequency_cm-1": 508, "symmetry": "Bg", "relative_intensity": null, "raman_active": true, "kinetic_energy": "O 66%, Li 33%"}, {"frequency_cm-1": 530, "symmetry": "Bu (⊥ b)", "relative_intensity": 44, "raman_active": false, "kinetic_energy": "O 65%, Li 27%", "motion": "stretches Ta–O"}, {"frequency_cm-1": 541, "symmetry": "Au (∥ b)", "relative_intensity": 2, "raman_active": false, "kinetic_energy": "O 66%, Li 32%"}, {"frequency_cm-1": 596, "symmetry": "Au (∥ b)", "relative_intensity": 47, "raman_active": false, "kinetic_energy": "O 87%", "motion": "stretches Ta–O"}, {"frequency_cm-1": 602, "symmetry": "Bg", "relative_intensity": null, "raman_active": true, "kinetic_energy": "O 93%", "motion": "stretches Ta–O"}, {"frequency_cm-1": 636, "symmetry": "Ag", "relative_intensity": null, "raman_active": true, "kinetic_energy": "O 94%", "motion": "stretches Ta–O"}, {"frequency_cm-1": 689, "symmetry": "Bu (⊥ b)", "relative_intensity": 36, "raman_active": false, "kinetic_energy": "O 80%", "motion": "stretches Ta–O"}, {"frequency_cm-1": 696, "symmetry": "Bg", "relative_intensity": null, "raman_active": true, "kinetic_energy": "O 82%", "motion": "stretches Ta–O"}, {"frequency_cm-1": 780, "symmetry": "Au (∥ b)", "relative_intensity": 10, "raman_active": false, "kinetic_energy": "O 99%", "motion": "stretches Ta–O"}, {"frequency_cm-1": 798, "symmetry": "Ag", "relative_intensity": null, "raman_active": true, "kinetic_energy": "O 95%", "motion": "stretches Ta–O"}]}, "structure": {"cell": {"a": 5.106, "b": 6.03, "c": 5.107, "beta": 108.66}, "sites": [["Li", "2e", 0, 0.082, 0.25], ["Li", "2e", 0, 0.6318, 0.25], ["Li", "2f", 0.5, 0.8753, 0.25], ["Ta", "2f", 0.5, 0.3444, 0.25], ["O", "4g", 0.2569, 0.1366, 0.019], ["O", "4g", 0.276, 0.3921, 0.4997]], "relaxed_in": "r²SCAN", "starting_structure": "a calculated one from the Open Quantum Materials Database"}, "ground_state": {"method": "r²SCAN", "program": "dft", "energy_above_hull_meV_per_atom": 0, "magnetic_order": "none"}, "notes_on_the_results": {"notes": ["The second strongest line, at 281 cm⁻¹, is 89% as strong as the strongest, so a small error could make them change places.", "The Born charges, as means over directions and each element's atoms, are 1.13 for Li, 5.24 for Ta and −2.16 for O. A line's dipole needn't follow from the mean Born charges, since their principal values run from 0.56 to 1.52 for Li, from 4.04 to 6.52 for Ta and from −3.41 to −1.32 for O."]}, "run_times": {"this_property": ["r²SCAN DFPT Γ-point phonons, permittivity and Born charges with their ground state (16 atoms, 60 k-points, further k-points of its own for the field's response): 23 s on 16 vCPUs (AMD EPYC)."]}}